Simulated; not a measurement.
{"formula": "SiC", "space_group": "P6_3mc", "property": "point defect", "of": {"defect": "Ca on Si's site", "site": ["Si", "2a", 0, 0, 0]}, "method": {"name": "HSE06 supercell at one k-point, with the atoms relaxed from where r²SCAN left them after a search in PBEsol, and corrected for its size, with r²SCAN's changes of energy in a larger supercell of 184 atoms", "program": "VASP 6.6.1, with our DFT code for the band gap and the permittivities, and pydefect 0.10.1 for the correction", "known_error": "This sort of defect wasn't checked systematically, but donors' levels deeper than 0.1 eV were 0.3 eV from measured ones on average, and anion vacancies' 0.5 eV; those tests had no larger supercell and no relaxation in the hybrid. This method failed a later check on impurities of many sorts, though it would have passed without the cases in Ge. It missed 11 of 52 measured levels, and we allowed at most a fifth. With each missed one put at a band edge, it was off by 17% of the gap on average, and a guess of mid-gap by 24%. That leaves out 54 more, which it hadn't settled or hadn't been run for. Of the 33 in hosts other than Ge it missed 2, and was off by 9%, against that guess's 24%."}, "notes": ["Each charge's spin was chosen at a k-point that splits degenerate levels, and in PBEsol unless another came close there, so a higher one may be the true one. Only the nearest neighbours are listed, so longer bonds may be left out. An element's sites are numbered in the order in which the structure lists them.", "The remaining notes are on the crystal's structure and ground state.", "A crystal with this formula and space group has been made, but this one began from another, predicted structure, and needn't have the same arrangement of atoms.", "The gap in r²SCAN is typically 20 to 30% too narrow, by our tests."], "caution": "Some of these results are doubtful; see the notes after them.", "structure": {"cell": {"a": 3.078, "c": 10.076}, "sites": [["Si", "2a", 0, 0, 0], ["Si", "2b", "1/3", "2/3", 0.2501], ["C", "2a", 0, 0, 0.1874], ["C", "2b", "1/3", "2/3", 0.4381]], "relaxed_in": "r²SCAN", "starting_structure": "a calculated one from the Alexandria database"}, "values": {"host_band_gap_eV": 3.14, "stable_charges": [1, 0, -1, -2], "transition_levels": [{"charges": "+1/0", "above_valence_band_eV": 0.6, "below_conduction_band_eV": 2.54}, {"charges": "0/-1", "above_valence_band_eV": 1.02, "below_conduction_band_eV": 2.12}, {"charges": "-1/-2", "above_valence_band_eV": 1.61, "below_conduction_band_eV": 1.54}], "capture_of_a_carrier": {"charge_before": -2, "captures": "hole", "zero_phonon_line_eV": 1.61, "relaxation_energy_eV": 0.4, "mean_phonon_energy_meV": 65, "huang_rhys_factor": 6.1, "classical_barrier_to_nonradiative_capture_eV": 0.92, "emission_peak_if_radiative_eV": 1.21, "emission_width_at_300_K_eV": 0.41}}, "ground_state": {"method": "r²SCAN", "program": "our DFT code", "energy_above_hull_meV_per_atom": 0, "magnetic_order": "none"}, "notes_on_the_results": {"notes": ["Charges from +2 to −2 were calculated, in a supercell of 96 atoms whose images lie 10.1 Å apart. There, at one mean-value k-point, away from Γ, VASP relaxed 41 defect structures with PBEsol, and then, with r²SCAN, the best at each charge that the defect held. A relaxation stops, often at its first step in the second functional, once it is predicted to gain under 4 meV more in the first or 8 meV in the second, and that gain is counted. One that runs out of steps may have up to 50 meV left. The size correction (after Kumagai and Oba) uses a static permittivity of 9.8 to 10.4 by axis. Each of two sites of Si had its own search through the charges. The numbers here are for the site Si1, on which the defect costs least in r²SCAN, to within 0.05 eV, at a charge of 0.", "VASP then relaxed the perfect cell and six of the defect's structures in HSE06, on the same lattice. The perfect cell's atoms hardly moved. The valence-band top is the perfect cell's highest level, moved by r²SCAN's step from its k-point to the true top, and the gap of 3.1 eV is HSE06's by our DFT code.", "With r²SCAN, VASP also relaxed the states that are stable or nearly so in a larger supercell, of 184 atoms whose images lie 13.0 Å apart, and corrected them likewise. That changed their energies by −0.07 eV at +1, −0.06 eV at 0, −0.12 eV at −1 and −0.16 eV at −2. HSE06 wasn't run in that cell, and its energies at those charges are given the same changes.", "As the Fermi level rises through the gap, the defect's charge goes from +1 to 0, then −1, then −2. (+1/0) lies 0.60 eV above the valence-band top and 2.54 eV below the conduction-band bottom. (0/−1) lies 1.02 eV above the valence-band top and 2.12 eV below the conduction-band bottom. (−1/−2) lies 1.61 eV above the valence-band top and 1.54 eV below the conduction-band bottom.", "Counting from the valence-band top, the study from r²SCAN's energies, in the same gap, has (+1/0) at 0.78 eV; (0/−1) at 1.28 eV; (−1/−2) at 1.76 eV.", "At a charge of −2, it has 4 C at 2.23 to 2.27 Å, where Si had 4 C at 1.88 Å. At a charge of −1, with one unpaired electron and 56% of the atoms' spin on one C, it has 4 C at 2.23 to 2.28 Å, where Si had 4 C at 1.88 Å. At a charge of 0, with two unpaired electrons and 59% of the atoms' spin on three C, it has 4 C at 2.23 to 2.29 Å, where Si had 4 C at 1.88 Å. At a charge of +1, with three unpaired electrons and 69% of the atoms' spin on four C and one Ca, it has 4 C at 2.24 to 2.32 Å, where Si had 4 C at 1.88 Å.", "The defect's own relaxation in HSE06 gained 0.00 eV at +2, 0.00 eV at +1, 0.00 eV at 0, 0.02 eV at −1 and 0.00 eV at −2.", "At a charge of −2 the defect can capture a hole from the valence-band top, which frees 1.61 eV. The atoms then move, by 1.2 amu^½ Å in mass-weighted distance, and give 0.40 eV to phonons, so the emission peaks at 1.21 eV. Of that relaxation, 0.10 eV is the correction for the cell's size, mostly for the ions' polarisation beyond it. The motion and its forces are only those within the cell. By the forces that set off that motion, the phonons' mean energy is 65 meV, and so the Huang–Rhys factor is 6.1. That makes the band 0.38 eV wide at half its height in the cold, and 0.41 eV at 300 K. The two states' parabolas cross 0.92 eV up, which is the classical barrier to capture without light. Any error in HSE06's gap passes into these energies. Stiff modes rule the phonons' mean energy, so the Huang–Rhys factor is a lower bound. In our one test, HSE06 put the emission of C in GaN 0.6 eV too low.", "The levels on the other site are only for information, and are from r²SCAN's energies in the first supercell, counted from HSE06's valence-band top. On Si2 it costs 0.35 eV more in mid-gap, and has (+1/0) at 0.92 eV; (0/−1) at 1.34 eV; (−1/−2) at 1.96 eV.", "HSE06 often makes so wide a gap too narrow, by a few tenths of an eV or, in the widest, by over 2 eV, so levels may lie further from one edge or both than is given, and one just inside the true gap may be missed.", "The functionals r²SCAN, HSE06 and DD-RSH-CAM agree that this defect can turn positive (a donor level) or negative (an acceptor level), and that it is stable at a charge of +1, 0, −1 and −2. A level counts here however deep it is, and needn't dope the crystal. Further charges may be stable in DD-RSH-CAM. Of the levels that can be compared, (0/−1) differs most: r²SCAN, HSE06 and DD-RSH-CAM put it 41%, 32% and 37% of the way up their gaps, and differ by 9% of the gap. These results aren't independent: each hybrid starts from r²SCAN's structures and spins and tries no other charge, and r²SCAN takes HSE06's band edges.", "Across a series of dopants on Si's site in this crystal, r²SCAN, HSE06 and DD-RSH-CAM agree on the trend of the levels that all three give as values. Among 8 dopants, 39 pairs of those levels have the same charges and lie at least 5% of the gap apart in some functional, and all three put 39 of these pairs in the same order. That leaves out any level that one of them doesn't settle, on which they may agree less. On whether a dopant can turn positive, negative, both or neither anywhere in the gap, they agree for 6 of the 8 whose stable charges all three give."]}, "run_times": {"this_property": ["Our DFT code, r²SCAN single point (8 atoms, 192 k-points): 10 s on 4 vCPUs (Intel Xeon).", "Our DFT code, HSE06 single point with band energies (8 atoms, 192 k-points, bands at 2 k-points): 10 s on 16 vCPUs (Intel Xeon).", "Our DFT code, r²SCAN single point with band energies (8 atoms, 300 k-points, bands at 4 k-points): 7 s on 4 vCPUs (Intel Xeon).", "Our DFT code, r²SCAN DFPT Γ-point phonons, permittivity and Born charges with their ground state (8 atoms, 192 k-points, further k-points of its own for the field's response): 13 s on 16 vCPUs (Intel Xeon).", "pydefect, finite-size charge corrections, 62 runs: 2 to 7 s each on 4 vCPUs (AMD EPYC), summing to 3.0 min.", "Its runs, timed or not, include those on the perfect crystal, and the semilocal search for the defect's structures."]}}